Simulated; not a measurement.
{"formula": "Y2Hf2O7", "space_group": "Fd-3m", "property": "surface energy and band edges", "of": {"face": "(2 1 0)", "terminations": ["O (out of 3 O), with O at 0.34 Å, half a plane of Y2Hf2 at 0.58 Å, O at 0.83 Å, O at 1.00 Å, 2 O (out of 3 O) at 1.17 Å and O at 1.34 Å beneath it as cut", "O (out of 3 O), with half a plane of Y2Hf2 at 0.59 Å, O at 1.00 Å, 2 O (out of 3 O) at 1.17 Å and O at 1.34 Å beneath it as cut"]}, "method": {"name": "r²SCAN on a slab", "program": "dft"}, "notes": ["The cut isn't flat, but goes round some atoms.", "The cut breaks 14.7 Y–O (2.26 to 2.51 Å) and 8.2 Hf–O (2.07 Å) bonds per nm², for the two new faces together.", "The slab's two sides differ, so its energy and stress are their means, and any pair of numbers is in the order of the terminations.", "The slab is bare and stoichiometric. A learned potential (PET-OMat) chose its cut.", "The values leave out spin–orbit coupling.", "The remaining notes are on the crystal's structure and ground state.", "The gap in r²SCAN is typically 20 to 30% too narrow, by our tests."], "caution": "Some of these results are doubtful; see the notes after them.", "values": {"mean_surface_energy_J_per_m2": null, "ionisation_energy_eV": null, "electron_affinity_eV": null}, "structure": {"origin_choice": 2, "cell": {"a": 10.457}, "sites": [["Y", "16c", 0, 0, 0], ["Hf", "16d", 0.5, 0.5, 0.5], ["O", "8a", 0.125, 0.125, 0.125], ["O", "48f", 0.4117, 0.125, 0.125]], "relaxed_in": "r²SCAN", "starting_structure": "a calculated one from the Materials Project", "slab": {"atoms": 176, "thickness_A": 18.7, "surface_cell": {"a": 10.46, "b": 12.81, "gamma": 114.1}}}, "ground_state": {"method": "r²SCAN", "program": "dft", "energy_above_hull_meV_per_atom": 34, "magnetic_order": "none"}, "notes_on_the_results": {"notes": ["As cut, the slab has an electric field inside, from a polar cut or from charge that passes between its sides, and it wasn't relaxed. Another termination of this face needn't have one. Such a field tilts a slab's levels, and makes its energy depend on its thickness. So its figures are unreliable, and none is given as a value."], "on_the_method": {"known_error": "None applies, since it gives no value."}}, "run_times": {"this_property": ["The learned potential PET-OMat, first guess at the structure, which DFT may not use (22 atoms): 13 s on 4 vCPUs (AMD EPYC).", "The learned potential PET-OMat, screening and relaxations of candidate slabs, 6 runs: from 1.8 min (at most 128 atoms, 1 face) to 8.0 min (at most 128 atoms, 7 faces) on 16 vCPUs (AMD EPYC), summing to 24 min.", "r²SCAN relaxation in a fixed cell (66 atoms, 6 k-points, cell with vacuum, 8 steps): 5.4 min on 4 vCPUs (Intel Xeon 6975P-C).", "r²SCAN relaxation in a fixed cell (110 atoms, 6 k-points, cell with vacuum, 9 steps): 9 s on one H100 GPU.", "r²SCAN single point, 5 runs: from 18 s (22 atoms, 42 k-points) to 2.4 min (110 atoms, 6 k-points, cell with vacuum) on 4 vCPUs, summing to 5.5 min.", "r²SCAN single point, 5 runs: from 69 s (22 atoms, 896 k-points) to 15 min (132 atoms, 40 k-points, cell with vacuum) on 16 vCPUs (AMD EPYC), summing to 25 min.", "r²SCAN single point (176 atoms, 32 k-points, cell with vacuum): 27 s on one H100 GPU.", "r²SCAN single point with band energies, 3 runs (6 k-points, cell with vacuum): from 2.8 min (110 atoms, bands at 14 k-points) to 11 min (176 atoms, bands at 10 k-points) on 16 vCPUs (Intel Xeon), summing to 24 min.", "r²SCAN single point with band energies (22 atoms, 16 k-points, bands at 1 k-point): 11 s on 4 vCPUs (Intel Xeon).", "HSE06 single point (22 atoms, 16 k-points): 31 s on 16 vCPUs (Intel Xeon).", "r²SCAN single point, 4 runs: from 18 s (22 atoms, 36 k-points) to 73 s (66 atoms, 4 k-points, cell with vacuum) on 4 vCPUs (Intel Xeon), summing to 2.9 min.", "r²SCAN single point, 15 runs: from 16 s (66 atoms, 9 k-points, cell with vacuum) to 15 min (176 atoms, 24 k-points, cell with vacuum) on 16 vCPUs, summing to 50 min.", "r²SCAN single point (176 atoms, 30 k-points, cell with vacuum): 12 min on 32 vCPUs (Intel Xeon).", "HSE06 single point, 2 runs (cell with vacuum): 1.7 min (110 atoms, 2 k-points) and 2.6 min (66 atoms, 4 k-points) on 16 vCPUs.", "r²SCAN relaxation in a fixed cell, 4 runs (3 k-points, cell with vacuum): from 1.9 min (110 atoms, 6 steps) to 3.8 min (176 atoms, 7 steps) on 16 vCPUs, summing to 11 min.", "r²SCAN single point with band energies (22 atoms, 3×3×3 k-mesh, bands at 1 k-point): 7 s on 4 vCPUs (Intel Xeon 6975P-C).", "Together these used 45 vCPU-hours and 35 s of an H100.", "These runs were for 8 cuts of its faces together."]}}